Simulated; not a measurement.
{"fragment": "CH3Cl", "formula": "CH3Cl", "face": "Al₃Sc(111)", "about": "Part of a network of reactions for the thermal atomic layer deposition of Al3Sc on itself. The slab was cut from the crystal at rev-vdW-DF2's lattice (a = 4.094 Å), and is 7.3 Å thick, with its lowest 50% of atoms held and Al and Sc outermost. In rev-vdW-DF2 it had the lowest surface energy of 9 endings of 5 low-index faces that aren't polar, each in its smallest cell, at chemical potentials midway between those of the film's equilibria with its two neighbouring solids. In rev-vdW-DF2's tests of this slab with Cl, CO and an adatom, a finer k-mesh than the energies' moved an energy of adsorption by up to 0.03 eV (2.3%), a wider cell (where the site was the same) by 0.04 eV (2.8%), and more held layers by 0.11 eV (7.6%), where the percentages are of those energies' mean size.", "method": "Plane-wave PAW DFT. rev-vdW-DF2 made the structures and vibrations, from starts that learned potentials proposed, and r²SCAN+rVV10, optB88-vdW and RPBE are single points on those structures. optB88-vdW is close kin to rev-vdW-DF2, so their agreement shows little, and RPBE has no dispersion, so it binds large fragments too weakly. A star marks what is adsorbed. Each fragment is alone in its cell on a clean face, where a film that grows is crowded and rough. Energies are electronic, with no zero-point energy unless they say so. The slab is Al48Sc16, with its lowest 32 atoms held, in a cell of 1.16 nm² by 25 Å, with a dipole correction. Its k-mesh is 2×2 shifted for structures and 3×3 shifted for energies, which are extrapolated from a Gaussian smearing of 0.2 eV. Each energy had a search for lower electronic states. rev-vdW-DF2's also tested for a magnet, and the other methods have spin only where it found one. Free molecules and solids were relaxed in rev-vdW-DF2 too, in cells and meshes of their own, and each method has one cutoff for them and the slab. Atoms count as bonded within 1.22 times the sum of their covalent radii plus 0.1 Å, and hollows of different stacking aren't told apart. Wavenumbers are with the slab held still, so by the reduced mass the stretch of a bond to one of its atoms is too low, by up to about half where that atom is much the lighter.", "search": "The learned potential PET-MAD relaxed 40 starts, which were made by docking it at random sites. It then tried 16 changes to the lowest. Another learned potential relaxed 96 more starts. DFT relaxed 5 of the proposed structures.", "known_errors": ["Against 9 binding energies of H, O and small molecules on Ru, Rh and Ir, derived from measurements, the mean absolute error was 0.33 eV (29% of the mean size) in rev-vdW-DF2, 0.49 (43%) in r²SCAN+rVV10, 0.33 (29%) in optB88-vdW and 0.29 (25%) in RPBE. In rev-vdW-DF2, all of them were too strong. RPBE's error is mostly that of NH₃ and two alkanes, which it binds too weakly or not at all. In rev-vdW-DF2, 7 differences between them of over 0.2 eV (0.61 on average) were 25% off, and 100% had the right sign. So rev-vdW-DF2 missed our pass mark (0.2 eV and 25%, with differences under 50% off and 85% right in sign). Trends between faces are barely tested. No measured case had a halogen, a precursor or a large ligand, or was on Mo or a compound.", "A random 75 early fragments were searched again, about three times as hard and from another seed. In rev-vdW-DF2 that found a state over 0.1 eV lower (3% of a mean formation energy) in 6 of them, by at most 0.8 eV. The larger ones among them had had about 50 to 65 starts on PET-MAD, where later ones have 112."], "adsorption_energy_eV": {"reaction": "CH3Cl(g) → CH3Cl*", "rev-vdW-DF2": -0.6, "r²SCAN+rVV10": -0.63, "optB88-vdW": -0.64, "RPBE": -0.1, "range": "0.54 eV, 110% of their mean size (0.04 eV without RPBE)", "signs": "agree"}, "formation_energy_eV": {"reaction": "CH4(g) + HCl(g) → CH3Cl* + H2(g)", "rev-vdW-DF2": 0.24, "r²SCAN+rVV10": 0.31, "optB88-vdW": 0.19, "RPBE": 0.83, "range": "0.64 eV, 163% of their mean size (0.12 eV without RPBE)", "signs": "agree"}, "desorption": {"about": "Whole, by detailed balance with an ideal gas, assuming that every collision sticks with no barrier, on 15 sites a nm². It may react sooner. The adsorbate's atoms vibrate harmonically on a rigid slab, with imaginary modes and those under 50 cm⁻¹ raised to that, which understates the entropy of what is loosely bound.", "°C": [200, 300, 400], "rev-vdW-DF2_zero_point_change_on_adsorbing_eV": 0.02, "free_energy_of_adsorption_at_10_Pa_eV": {"rev-vdW-DF2": [0.47, 0.68, 0.89], "r²SCAN+rVV10": [0.44, 0.65, 0.86], "optB88-vdW": [0.44, 0.65, 0.85]}, "log10_rate_constant_per_s": {"rev-vdW-DF2": [9.1, 10.0, 10.6], "r²SCAN+rVV10": [8.8, 9.8, 10.4], "optB88-vdW": [8.7, 9.7, 10.4], "range": [0.4, 0.3, 0.2]}, "unbound_at_this_structure_or_too_weakly_bound_for_a_rate_in": ["RPBE"]}, "in_rev-vdW-DF2": {"bonded": "Cl to 1 Sc", "bonds_to_the_slab_Å": {"Cl5–Sc(s)": [2.7]}, "own_bonds_Å": {"C1–H2": 1.09, "C1–H3": 1.09, "C1–H4": 1.09, "C1–Cl5": 1.82}, "bader_charge_e": -0.08, "bader_charges_e": {"C1": 0.1, "H2": 0.06, "H3": 0.06, "H4": 0.06, "Cl5": -0.35}, "work_function_eV": {"clean": 4.43, "with_it": 3.88}, "d_band_centre_of_the_bonded_atoms_when_clean_eV": 1.95, "largest_move_of_a_slab_atom_Å": 0.11, "wavenumbers_cm-1": "31 45 57 113 119 156 625 982 983 1307 1408 1413 2969 3076 3084", "poses_and_their_eV_above_it_on_the_structures_mesh": [["Cl to 1 Sc", 0.0], ["no bond to the slab", 0.35]], "structure_Å": "C1 0.00 0.00 3.45; H2 0.45 -0.95 3.15; H3 -1.04 0.07 3.11; H4 0.09 0.18 4.52; Cl5 0.93 1.32 2.61; Sc(s) 0.79 1.11 -0.08"}, "run_times": ["a search for a fragment's poses with the learned potential PET-MAD (69 atoms): 160 s on 16 vCPUs (AMD EPYC).", "relaxations with a learned potential, and not DFT (69 atoms): 17 s on one shared H100.", "rev-vdW-DF2 relaxation of a slab, 6 runs (64 to 69 atoms): 17 to 189 s each on 16 vCPUs (AMD EPYC, Intel Xeon).", "rev-vdW-DF2 single point on a slab, with a search for lower electronic states, 3 runs (64 to 69 atoms): 14 to 204 s each on 16 vCPUs (AMD EPYC).", "r²SCAN+rVV10 single point on a slab, with a search for lower electronic states, 2 runs (64 to 69 atoms): 59 to 132 s each on 16 vCPUs (AMD EPYC).", "optB88-vdW single point on a slab, with a search for lower electronic states, 2 runs (64 to 69 atoms): 23 to 40 s each on 16 vCPUs (AMD EPYC).", "RPBE single point on a slab, with a search for lower electronic states, 2 runs (64 to 69 atoms): 12 to 32 s each on 16 vCPUs (AMD EPYC).", "rev-vdW-DF2 force constants of an adsorbate by finite differences in the DFT code (69 atoms): 497 s on 16 vCPUs (AMD EPYC)."]}